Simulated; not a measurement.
{"formula": "CsScP2Se3S4", "space_group": "C2", "property": "refractive index and optical absorption", "method": {"name": "r²SCAN+rVV10 by independent particles, moved to HSE06's gap, without excitons, local fields, phonons or spin–orbit coupling", "program": "dft", "known_error": "In our tests on 54 crystals with direct gaps over 1.2 eV, it missed the refractive index measured below the gap by 3% on average, while Abbe numbers were about a quarter too high, and absorption near the edge was often only half the measured."}, "notes": ["Local fields, which are strong in a molecule or a molecular ion, would lower the index most along its bonds, and can halve the birefringence.", "The onsets share the error of HSE06's gap. In our tests on 150 semiconductors to which it gave 1 to 4 eV, HSE06 missed the measured gap by 0.3 eV on average, and was up to about 1 eV too narrow in ionic ones.", "The remaining notes are on the crystal's structure and ground state.", "The gap in r²SCAN+rVV10 is typically 20 to 30% too narrow, by our tests."], "values": {"refractive_index_at_long_wavelengths": 2.29, "electronic_permittivity": 5.23, "refractive_index_at_589_nm": 2.43, "refractive_index_at_589_nm_by_polarisation": {"perpendicular to the ab plane": 2.29, "along b": 2.48, "along a": 2.5}, "birefringence_at_long_wavelengths": 0.146, "birefringence_at_589_nm": 0.208, "abbe_number": null, "onset_of_direct_absorption_at_1_per_μm_eV": 2.95, "onset_above_band_gap_eV": 0.31, "onset_of_direct_absorption_at_10_per_μm_eV": 3.43, "direct_absorption_at_589_nm_per_μm": 0, "efficiency_of_an_ideal_solar_cell_0.5_μm_thick_by_direct_absorption_percent": 5.9}, "structure": {"cell": {"a": 8.936, "b": 10.033, "c": 6.78, "beta": 96.24}, "sites": [["Cs", "2a", 0, 0, 0], ["Sc", "2b", 0, 0.6297, 0.5], ["P", "4c", 0.1977, 0.2693, 0.5907], ["Se", "2b", 0, 0.1268, 0.5], ["Se", "4c", 0.1196, 0.4377, 0.7532], ["S", "4c", 0.1686, 0.6538, 0.2172], ["S", "4c", 0.1953, 0.803, 0.6517]], "relaxed_in": "r²SCAN+rVV10", "starting_structure": "a calculated one from the Open Quantum Materials Database"}, "ground_state": {"method": "r²SCAN+rVV10", "program": "dft", "energy_above_hull_meV_per_atom": 2, "magnetic_order": "none"}, "notes_on_the_results": {"notes": ["Every transition is moved up by 0.68 eV, which makes the least direct gap 2.64 eV, as in HSE06. That is also its band gap.", "The transition across r²SCAN+rVV10's least direct gap, at Γ, is weak: its Kane energy 2|p|²/m is 0.11 eV, as a mean over polarisations. The first transition at that point whose mean Kane energy is 1 eV or more lies 1.19 eV higher.", "Direct absorption that is under 1 per μm, but can still matter in a thick piece, begins at the least direct gap of 2.64 eV.", "Some polarisation reaches 1 per μm at 2.81 eV, and at 3.22 eV all of them do, a spread of 0.40 eV. The first polarisation lies at 15° from a and the last nearly perpendicular to the ab plane, 79° apart.", "Up to 10 eV, the mean ε₂, smoothed by 0.1 eV, has peaks of 5.2 at 4.0 eV, 5.6 at 5.9 eV, 5.5 at 6.9 eV and 5.8 at 8.0 eV.", "The mean index rises by 0.1347 from 656 to 486 nm, for an Abbe number of 10.6, which doesn't count, since the crystal absorbs at or near those wavelengths.", "Sunlight (AM1.5G) offers 4.6 mA/cm² above the band gap of 2.64 eV, of which a film 500 nm thick on a mirror, with no reflection at its front, absorbs 2.7. With only the radiative loss of a perfect absorber with that gap, a film's efficiency would be 5.9%."]}, "run_times": {"this_property": ["HSE06 single point with band energies (11 atoms, 45 k-points, bands at 6 k-points): 36 s on 16 vCPUs (Intel Xeon).", "r²SCAN+rVV10 single point with independent-particle optics (11 atoms, 60 k-points, 30-point k-mesh for the optics, 111 bands, k·p interpolation between the k-points): 98 s on 4 vCPUs (Intel Xeon).", "r²SCAN+rVV10 single point with independent-particle optics (11 atoms, 60 k-points, 1 k-point for the optics, 26 empty bands): 53 s on 4 vCPUs (Intel Xeon).", "Together these used 20 vCPU-minutes."]}}